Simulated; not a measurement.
{"formula": "MgMnGa2O6", "space_group": "R3", "property": "lattice thermal conductivity", "of": {"temperature_K": 600}, "method": {"name": "the phonons' Boltzmann equation with three-phonon, four-phonon and isotope scattering but none by spins, and wave-like tunnelling between branches, on forces from r²SCAN+U", "program": "The DFT code, phono3py 4.13 and FourPhonon 1.3, with our own scripts for the force constants", "known_error": "In our test of r²SCAN near 300 K on 44 crystals that are bonded in three dimensions, it lay typically 13% above single crystals' measured values and 50% above polycrystals', and one in ten was off by a factor of 2. None of those was a metal or a magnet, or held hydrogen."}, "notes": ["The crystal is taken as perfectly ordered, and any mixing of its elements on one kind of site, as in a solid solution, would usually lower the conductivity, and greatly if their masses differ widely.", "The conductivity is a mean over directions, for the perfect lattice as it is at 0 K, whether or not that survives to this temperature.", "The force constants were fitted to the forces in 70 randomly displaced supercells, with Born charges found by perturbation theory with PBEsol+U, on the crystal as relaxed in that, with a U of 3.9 eV on Mn.", "The strongest bonds set the cubic forces' share, which says little of a loosely held atom.", "The carriers' medians are weighted by the heat that each mode carries, and that of the free path needn't be the product of the other two. These medians follow whichever modes still carry the heat, so more scattering can raise them.", "Branches are counted from the lowest at each wavevector.", "The phonons' mesh has 1,089 wavevectors, and a listed mode's share of the heat is that of all its equivalent wavevectors together. The modes nearest Γ also stand for the longer waves that the mesh misses, so their shares, and those of the lowest frequencies, depend on the mesh.", "Tunnelling between branches is in the conductivity, and is left out of the shares of the heat and of the medians.", "An element's sites are numbered in the order in which the structure lists them.", "The heat capacity and the diffusivity too are the vibrations' alone.", "Wavevectors q are in the reciprocal axes of the conventional cell.", "The remaining notes are on the crystal's structure and ground state.", "In our tests on oxides, the gap in r²SCAN with a U missed measured ones by 0.5 eV on average, and was about as often too wide as too narrow.", "r²SCAN+U can choose the wrong magnetic order, or give one to a crystal that really has none."], "values": {"conductivity_W_per_m_K": 5.5, "conductivity_by_axis_W_per_m_K": {"a": 5.5, "b": 5.5, "c": 5.6}, "isotopically_pure_conductivity_W_per_m_K": 5.6, "conductivity_in_100_nm_grains_W_per_m_K": 4.0, "conductivity_by_axis_within_one_100_nm_grain_W_per_m_K": {"a": 4.1, "b": 4.1, "c": 4.0}, "frequency_below_which_heat_is_carried_in_100_nm_grains_cm-1": {"50%": 101, "90%": 261}, "percent_of_heat_by_the_lowest_three_branches_in_100_nm_grains": 85, "lattice_thermal_diffusivity_mm2_per_s": 1.4, "isochoric_heat_capacity_MJ_per_m3_K": 3.93, "heat_carriers": {"median_free_path_nm": 30, "median_speed_km_per_s": 4.2, "median_lifetime_ps": 5.6, "percent_of_heat_capacity_that_carries_half_the_heat": 0.43}, "frequency_below_which_heat_is_carried_cm-1": {"50%": 84, "90%": 175}, "percent_of_heat_by_frequency_cm-1": {"0 to 50": 16, "50 to 100": 46, "100 to 150": 25, "150 to 200": 4, "200 to 250": 1, "250 to 300": 3, "over 300": 5}, "percent_of_heat_by_branch": {"1": 20, "2": 37, "3": 32, "4": 1, "5": 1, "6": 1, "7 to 30": 8}, "modes_that_carry_the_most_heat": [{"branch": 3, "at": "q = (1/11, 0, 0)", "equivalent_wavevectors": 6, "frequency_cm-1": 58, "speed_km_per_s": 8.1, "lifetime_ps": 19, "percent_of_heat": 9.8}, {"branch": 3, "at": "q = (0, 0, 1/3)", "equivalent_wavevectors": 2, "frequency_cm-1": 64, "speed_km_per_s": 7.6, "lifetime_ps": 24, "percent_of_heat": 4.9}, {"branch": 2, "at": "q = (1/11, 0, 1/3)", "equivalent_wavevectors": 6, "frequency_cm-1": 50, "speed_km_per_s": 4.5, "lifetime_ps": 30, "percent_of_heat": 4.8}, {"branch": 2, "at": "q = (1/11, 0, 0)", "equivalent_wavevectors": 6, "frequency_cm-1": 32, "speed_km_per_s": 4.4, "lifetime_ps": 27, "percent_of_heat": 4.0}, {"branch": 2, "at": "q = (0, 1/11, 1/3)", "equivalent_wavevectors": 6, "frequency_cm-1": 50, "speed_km_per_s": 4.6, "lifetime_ps": 16, "percent_of_heat": 2.7}, {"branch": 3, "at": "q = (1/11, 0, 1/3)", "equivalent_wavevectors": 6, "frequency_cm-1": 85, "speed_km_per_s": 7.5, "lifetime_ps": 6.0, "percent_of_heat": 2.6}, {"branch": 1, "at": "q = (0, 1/11, 1/3)", "equivalent_wavevectors": 6, "frequency_cm-1": 49, "speed_km_per_s": 4.4, "lifetime_ps": 16, "percent_of_heat": 2.4}, {"branch": 1, "at": "q = (1/11, 0, 0)", "equivalent_wavevectors": 6, "frequency_cm-1": 29, "speed_km_per_s": 4.2, "lifetime_ps": 17, "percent_of_heat": 2.3}], "heat_capacity_weighted_anharmonic_linewidth_percent_of_frequency": 3.3, "cubic_forces_at_classical_thermal_displacements_percent_of_harmonic": 19, "four_phonon_percent_of_heat_carrying_phonons_scattering": 8, "tunnelling_percent_of_conductivity": 11}, "structure": {"cell": {"a": 4.978, "c": 13.484}, "sites": [["Mg", "3a", 0, 0, 0], ["Mn", "3a", 0, 0, 0.4882], ["Ga", "3a", 0, 0, 0.2841], ["Ga", "3a", 0, 0, 0.7919], ["O", "9b", 0.0125, 0.7137, 0.3967], ["O", "9b", 0.0241, 0.3459, 0.5581]], "relaxed_in": "r²SCAN+U (U = 1.7 eV on Mn)", "starting_structure": "a calculated one from the Alexandria database"}, "ground_state": {"method": "r²SCAN+U", "program": "dft", "energy_above_hull_meV_per_atom": 26, "magnetic_order": "antiferromagnetic"}, "notes_on_the_results": {"notes": ["The forces are those of the antiferromagnetic state that was calculated, at 0 K. Its spins then have less symmetry than the crystal, so the fit averages the force constants over their domains, and misses the harmonic forces by 0.7%. Heat that the spins carry is left out, and so is their scattering of phonons. That scattering would lower the lattice's part, above all where the spins are disordered. In our test at 300 K, MnF₂, MnO and MnTe, and NiO and Fe₂O₃ with a U, came out at 0.7 to 1.4 times their measured conductivities, but Cr₂O₃ at 3.4 times.", "The conductivity would be 8% higher without four-phonon scattering, and unchanged in the relaxation-time approximation.", "Our own correction for the longest sound waves, which phono3py's mesh samples poorly, gives 14% of the conductivity.", "The grains' walls are taken to scatter every phonon. The conductivity in grains includes 0.62 W/(m K) of tunnelling, which was calculated again with the walls' scattering added to the modes' widths. The values by axis within one grain include tunnelling.", "Tunnelling isn't calculated again for the mean values without four-phonon scattering and with one isotope of each element, but is held at 0.62 W/(m K).", "By the fitted force constants, the lowest optical mode at Γ is 183 cm⁻¹, moving the atoms mostly along c, with 79% of its kinetic energy on Ga (52% on Ga2 and 27% on Ga1) and 12% on Mn; and the lowest mode of the waves that double the cell, at q = (0, 0, 3/2), is 125 cm⁻¹, moving the atoms mostly perpendicular to c, with 52% of its kinetic energy on Ga (35% on Ga2 and 16% on Ga1), 24% on Mn and 23% on O (13% on O2 and 11% on O1). A mode can be low because its atoms are heavy, so these shares needn't show which atom is held most loosely.", "A separate calculation of its harmonic spectrum, by frozen waves, found no imaginary mode at its own wavevectors."]}, "run_times": {"this_property": ["Drawing of randomly displaced supercells: 3 s on 4 vCPUs (AMD EPYC).", "r²SCAN+U single point, 74 runs (spin-polarised): from 10 s (60 atoms, 6 k-points) to 1.8 min (100 atoms, 6 k-points) on 16 vCPUs, summing to 32 min.", "PBEsol+U single point (20 atoms, 60 k-points, spin-polarised): 34 s on 4 vCPUs (AMD EPYC).", "PBEsol+U single point (20 atoms, 210 k-points, spin-polarised): 29 s on 16 vCPUs (AMD EPYC).", "PBEsol+U relaxation (20 atoms, 60 k-points, spin-polarised, 5 steps): 18 s on 16 vCPUs (AMD EPYC).", "PBEsol+U single point with band energies, 3 runs (20 atoms, 210 k-points, spin-polarised): from 37 s (bands at 30 k-points) to 54 s (bands at 193 k-points) on 16 vCPUs (AMD EPYC), summing to 2.3 min.", "PBEsol+U DFPT permittivity and Born charges with their ground state (20 atoms, 90 k-points, further k-points of its own for the field's response, spin-polarised): 1.9 min on 16 vCPUs (AMD EPYC).", "phono3py and FourPhonon, phonon Boltzmann transport with three-phonon scattering and randomly sampled four-phonon processes, after a fit of force constants to given forces (10 atoms, 1,089 three-phonon q-points): 3.6 min on 16 vCPUs (Intel Xeon).", "Together these used 11 vCPU-hours."]}}